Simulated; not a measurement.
{"material": "amorphous BaO on InGaAs₂", "family": "amorphous insulators on silicon, germanium and other cubic channels", "design": {"channel": "InGaAs2", "host": "Ba", "guest": null, "share": 0.3, "nitrogen": 0}, "what": "one periodic stack of amorphous BaO and InGaAs₂(001), with two interfaces", "formula": "Ba61Ga24In24As40O73", "method": "A stack is periodic, with two abrupt interfaces on InGaAs₂(001), and has no native oxide, interlayer, hydrogen or fixed charge. Both of the channel's faces end in Ga and In. The insulator has just enough extra anions to take the electrons of the faces' cut bonds. The channel is an unstrained, ordered cell of eight atoms, and not a random alloy. The insulator was melted and quenched between the faces by the learned potential PET-MAD, with every mass set to 25 u, under restraints that keep the channel whole, its back bonds free of anions, the anions apart and the film unpolarised. Then r²SCAN relaxed it for up to about eight steps at one k-point, with the channel's inner planes held, and lined up the two sides by the potentials at their atoms. The insulator's edges are medians over 6 cells of the glass alone, which PET-MAD quenched and r²SCAN relaxed. They are from PBE0 with 1/ε∞ of exact exchange, in one snapshot of PET-MAD's zero-point and 300 K vibrations. The channel's edges are HSE06's at r²SCAN's lattice, with the valence edge raised as spin–orbit coupling raises r²SCAN's. The code is our DFT code, but for the channel's lattice and spin–orbit shift and the glass's ε∞, which are VASP's.", "check_against_measurements": {"summary": "This method failed its check, against internal photoemission from one group on 12 channels and photoemission from seven groups on silicon. Between channels, a change in the insulator's conduction edge over the channel's valence edge was 0.68 eV off (root mean square), where 0.5 was allowed and predicting no change gives 0.70. A change of insulator was 0.69 eV off for electrons, against 0.64, and 0.87 for holes, against 0.92. Without silica, both were about twice as far off as predicting no change. Against internal photoemission, the conduction edges of insulators other than silica lay 0.5 eV too low on silicon, on average, and 0.5 eV too high on germanium. Barriers for holes were 0.7 eV too high on average, and Al₂O₃'s and HfO₂'s on silicon 0.9 to 2.3 eV too high. Nine of the alloy channels weren't compared, SiGe among them. The channel's gap, which the barrier for electrons subtracts, is unchecked, as are the density, the permittivity and the bonds.", "properties": {}}, "caveats": ["The potential feels no long-range field, and it sets where the ions near the interface end up, and so the interface's dipole. Melting eight pairs again in r²SCAN moved their mean barriers by up to 0.7 eV, and the standard errors leave that out.", "A stack has a gap if r²SCAN gives it over 0.3 eV at its one k-point. The others are averaged in, and the mean is unsound if they are the majority.", "By our own rule, a cell is partly crystallised if its cations' strongest Bragg peak is over half a perfect crystal's. Glassy ones have 0.15 to 0.4 of it, and some lie between.", "The hybrid's gaps of these glasses can miss those of real films by about 2 eV either way. Silica's is 9.9 eV against a measured 8.9 (Afanas'ev and Stesmans, 2000)."], "this_stack": {"electron_barrier_ev": 1.794, "hole_barrier_ev": 1.382, "r2scan_gap_at_one_k_point_ev": 1.531}, "mean_of_all_stacks": {"electron_barrier_ev": 1.873, "hole_barrier_ev": 1.303, "percent_with_a_gap": 100.0}, "partly_crystallised": false, "strongest_bragg_peak_of_the_cations": 0.253, "mean_atom_of_the_channel_faces": {"bonds_to_insulator_anions": 1.938, "bonds_to_insulator_cations": 0.0, "bonds_along_the_face": 0.0, "share_with_under_four_bonds": 0.062}, "largest_force_left_ev_angstrom": 0.091, "quench_ps": 13.8, "structure_from_learned_potential": {"lattice_angstrom": [[11.782, 0.0, 0.0], [0.0, 11.782, 0.0], [0.0, 0.0, 41.276]], "sites_fractional": [["Ga", 0.0219, 0.0243, 0.3587], ["In", 0.2367, 0.2386, 0.3561], ["Ga", 0.9942, 0.4972, 0.3538], ["In", 0.2589, 0.7709, 0.3596], ["Ga", 0.4829, 0.9954, 0.3528], ["In", 0.7846, 0.2768, 0.3592], ["Ga", 0.5165, 0.5317, 0.3594], ["In", 0.7383, 0.7411, 0.3569], ["As", 0.1208, 0.3795, 0.3207], ["As", 0.3865, 0.136, 0.3196], ["As", 0.1079, 0.873, 0.3235], ["As", 0.3852, 0.6341, 0.3232], ["As", 0.6177, 0.3783, 0.325], ["As", 0.8903, 0.1302, 0.3225], ["As", 0.6168, 0.878, 0.3212], ["As", 0.8808, 0.6287, 0.32], ["Ga", 0.002, 0.2524, 0.2851], ["In", 0.248, 0.9985, 0.2866], ["Ga", 0.9993, 0.7507, 0.2854], ["In", 0.2565, 0.5054, 0.2857], ["Ga", 0.5065, 0.2568, 0.2854], ["In", 0.7544, 0.0041, 0.286], ["Ga", 0.5008, 0.7525, 0.2853], ["In", 0.7475, 0.4991, 0.2855], ["As", 0.1151, 0.125, 0.2498], ["As", 0.385, 0.375, 0.2498], ["As", 0.1151, 0.625, 0.2498], ["As", 0.385, 0.875, 0.2498], ["As", 0.6151, 0.125, 0.2498], ["As", 0.885, 0.375, 0.2498], ["As", 0.6151, 0.625, 0.2498], ["As", 0.885, 0.875, 0.2498], ["Ga", 0.0, 0.0, 0.2141], ["In", 0.25, 0.25, 0.2141], ["Ga", 0.0, 0.5, 0.2141], ["In", 0.25, 0.75, 0.2141], ["Ga", 0.5, 0.0, 0.2141], ["In", 0.75, 0.25, 0.2141], ["Ga", 0.5, 0.5, 0.2141], ["In", 0.75, 0.75, 0.2141], ["As", 0.1151, 0.375, 0.1784], ["As", 0.385, 0.125, 0.1784], ["As", 0.1151, 0.875, 0.1784], ["As", 0.385, 0.625, 0.1784], ["As", 0.6151, 0.375, 0.1784], ["As", 0.885, 0.125, 0.1784], ["As", 0.6151, 0.875, 0.1784], ["As", 0.885, 0.625, 0.1784], ["Ga", 0.0, 0.25, 0.1427], ["In", 0.25, 0.0, 0.1427], ["Ga", 0.0, 0.75, 0.1427], ["In", 0.25, 0.5, 0.1427], ["Ga", 0.5, 0.25, 0.1427], ["In", 0.75, 0.0, 0.1427], ["Ga", 0.5, 0.75, 0.1427], ["In", 0.75, 0.5, 0.1427], ["As", 0.1151, 0.125, 0.107], ["As", 0.385, 0.375, 0.107], ["As", 0.1151, 0.625, 0.107], ["As", 0.385, 0.875, 0.107], ["As", 0.6151, 0.125, 0.107], ["As", 0.885, 0.375, 0.107], ["As", 0.6151, 0.625, 0.107], ["As", 0.885, 0.875, 0.107], ["Ga", 0.9988, 0.0021, 0.0714], ["In", 0.245, 0.2539, 0.0706], ["Ga", 0.0012, 0.5026, 0.0712], ["In", 0.2531, 0.7464, 0.0701], ["Ga", 0.5013, 0.9979, 0.0713], ["In", 0.7489, 0.2477, 0.0705], ["Ga", 0.4983, 0.4984, 0.0711], ["In", 0.7506, 0.7524, 0.0708], ["As", 0.1091, 0.3796, 0.0328], ["As", 0.384, 0.1248, 0.0352], ["As", 0.1042, 0.8658, 0.0346], ["As", 0.3901, 0.6214, 0.0333], ["As", 0.6046, 0.3665, 0.0348], ["As", 0.8931, 0.1329, 0.0344], ["As", 0.6202, 0.8815, 0.0328], ["As", 0.8959, 0.6345, 0.0357], ["Ga", 0.9715, 0.2865, 0.995], ["In", 0.2356, 0.0035, 0.0056], ["Ga", 0.9818, 0.7607, 0.9925], ["In", 0.2544, 0.488, 0.9973], ["Ga", 0.4751, 0.2577, 0.996], ["In", 0.7817, 0.9889, 0.9999], ["Ga", 0.5393, 0.7243, 0.0], ["In", 0.7533, 0.5008, 0.0093], ["Ba", 0.1529, 0.3237, 0.7658], ["O", 0.0352, 0.5863, 0.3877], ["Ba", 0.836, 0.7852, 0.8474], ["O", 0.6462, 0.6179, 0.9837], ["Ba", 0.3085, 0.527, 0.5394], ["Ba", 0.5539, 0.9739, 0.9458], ["Ba", 0.0042, 0.0658, 0.7104], ["O", 0.7599, 0.0521, 0.4712], ["O", 0.6614, 0.6708, 0.8318], ["Ba", 0.602, 0.9607, 0.505], ["O", 0.7332, 0.2432, 0.406], ["O", 0.0358, 0.7485, 0.821], ["O", 0.1004, 0.4012, 0.4519], ["O", 0.5098, 0.0497, 0.5584], ["O", 0.9594, 0.9945, 0.398], ["Ba", 0.7199, 0.4757, 0.8674], ["O", 0.4142, 0.4666, 0.7987], ["Ba", 0.5741, 0.8762, 0.7823], ["Ba", 0.252, 0.0763, 0.5274], ["Ba", 0.0919, 0.5791, 0.9017], ["O", 0.3536, 0.8477, 0.8131], ["O", 0.4398, 0.8787, 0.4627], ["O", 0.6203, 0.5638, 0.6491], ["O", 0.7809, 0.4729, 0.4659], ["O", 0.9479, 0.0236, 0.8702], ["O", 0.5697, 0.7006, 0.7455], ["O", 0.8568, 0.3861, 0.9836], ["Ba", 0.812, 0.5365, 0.4115], ["Ba", 0.3106, 0.3134, 0.844], ["Ba", 0.7348, 0.0583, 0.8699], ["O", 0.147, 0.46, 0.8453], ["O", 0.5981, 0.5765, 0.904], ["Ba", 0.1273, 0.3587, 0.5818], ["O", 0.3411, 0.5627, 0.4751], ["Ba", 0.972, 0.5109, 0.812], ["O", 0.8974, 0.7358, 0.6011], ["O", 0.2171, 0.0009, 0.9571], ["O", 0.1967, 0.2154, 0.887], ["Ba", 0.2344, 0.2192, 0.943], ["Ba", 0.5061, 0.8043, 0.4109], ["Ba", 0.1355, 0.9697, 0.606], ["O", 0.0992, 0.9399, 0.5422], ["O", 0.6632, 0.9172, 0.6236], ["O", 0.2389, 0.1492, 0.5941], ["O", 0.3238, 0.4525, 0.6004], ["Ba", 0.9899, 0.5262, 0.487], ["O", 0.5285, 0.1922, 0.9595], ["O", 0.4965, 0.0421, 0.7439], ["O", 0.4476, 0.4837, 0.3963], ["O", 0.3669, 0.3578, 0.9816], ["Ba", 0.2346, 0.3404, 0.67], ["O", 0.1574, 0.5775, 0.7634], ["Ba", 0.27, 0.6188, 0.8168], ["Ba", 0.3006, 0.0295, 0.4206], ["Ba", 0.0116, 0.7446, 0.5493], ["O", 0.1856, 0.1101, 0.4673], ["O", 0.2827, 0.1906, 0.7948], ["O", 0.8255, 0.4174, 0.6853], ["O", 0.0714, 0.9627, 0.761], ["Ba", 0.444, 0.9653, 0.6122], ["Ba", 0.7049, 0.7758, 0.58], ["O", 0.8688, 0.8563, 0.9786], ["Ba", 0.6071, 0.0428, 0.6924], ["Ba", 0.5341, 0.524, 0.4539], ["O", 0.8787, 0.5982, 0.8838], ["Ba", 0.716, 0.27, 0.4689], ["Ba", 0.7606, 0.7066, 0.9322], ["Ba", 0.2583, 0.7588, 0.4729], ["O", 0.1015, 0.5459, 0.5435], ["Ba", 0.9997, 0.2562, 0.8675], ["O", 0.3209, 0.3552, 0.7233], ["O", 0.2792, 0.2669, 0.4041], ["O", 0.7515, 0.9617, 0.8133], ["Ba", 0.2268, 0.5093, 0.4111], ["Ba", 0.9808, 0.0074, 0.9358], ["O", 0.2909, 0.3139, 0.5339], ["Ba", 0.0052, 0.7847, 0.4127], ["Ba", 0.4745, 0.527, 0.9482], ["O", 0.261, 0.5608, 0.676], ["O", 0.533, 0.0374, 0.3932], ["O", 0.2505, 0.5492, 0.9511], ["Ba", 0.9343, 0.9451, 0.4954], ["O", 0.4754, 0.7706, 0.9619], ["O", 0.9962, 0.0156, 0.65], ["O", 0.6545, 0.8709, 0.8977], ["Ba", 0.6174, 0.3539, 0.6673], ["Ba", 0.2937, 0.9978, 0.771], ["O", 0.6291, 0.6185, 0.3779], ["O", 0.1455, 0.1022, 0.3738], ["Ba", 0.1151, 0.646, 0.6384], ["Ba", 0.0486, 0.2173, 0.4252], ["Ba", 0.3542, 0.5641, 0.7318], ["O", 0.0146, 0.2128, 0.9584], ["O", 0.7599, 0.3054, 0.6185], ["Ba", 0.6884, 0.1198, 0.5983], ["O", 0.7804, 0.8642, 0.5315], ["Ba", 0.4639, 0.2688, 0.759], ["Ba", 0.4099, 0.6146, 0.6338], ["O", 0.7827, 0.2679, 0.8868], ["O", 0.2424, 0.7392, 0.887], ["Ba", 0.74, 0.2598, 0.945], ["O", 0.7932, 0.1298, 0.7032], ["Ba", 0.6127, 0.5472, 0.7836], ["O", 0.0269, 0.747, 0.474], ["O", 0.5154, 0.3199, 0.4566], ["Ba", 0.8301, 0.5174, 0.6285], ["O", 0.6184, 0.3959, 0.733], ["O", 0.2456, 0.7501, 0.4099], ["O", 0.0403, 0.7261, 0.9535], ["Ba", 0.0247, 0.7514, 0.7616], ["Ba", 0.255, 0.7734, 0.9471], ["Ba", 0.0138, 0.5089, 0.7089], ["O", 0.9083, 0.3881, 0.3746], ["Ba", 0.4154, 0.2588, 0.5849], ["Ba", 0.8577, 0.8579, 0.6525], ["O", 0.374, 0.8985, 0.369], ["Ba", 0.7203, 0.6077, 0.7076], ["Ba", 0.9371, 0.0562, 0.803], ["O", 0.2871, 0.8006, 0.6158], ["Ba", 0.1765, 0.8853, 0.8504], ["Ba", 0.8117, 0.3149, 0.742], ["Ba", 0.5139, 0.7415, 0.8701], ["O", 0.9542, 0.2808, 0.8017], ["Ba", 0.2935, 0.315, 0.4729], ["Ba", 0.5062, 0.2665, 0.3973], ["O", 0.8703, 0.5409, 0.7565], ["O", 0.7586, 0.0484, 0.9527], ["O", 0.9361, 0.6797, 0.6791], ["O", 0.0613, 0.2735, 0.709], ["O", 0.5268, 0.1562, 0.639], ["O", 0.7785, 0.7849, 0.4037], ["Ba", 0.9211, 0.2476, 0.655], ["O", 0.0479, 0.4339, 0.635], ["Ba", 0.7493, 0.0139, 0.411]]}, "structure_after_r2scan": {"lattice_angstrom": [[11.782, 0.0, 0.0], [0.0, 11.782, 0.0], [0.0, 0.0, 41.276]], "sites_fractional": [["Ga", 0.0184, 0.0239, 0.3583], ["In", 0.2353, 0.2348, 0.3566], ["Ga", 0.9916, 0.4961, 0.3531], ["In", 0.2576, 0.7694, 0.3591], ["Ga", 0.4805, 0.9943, 0.353], ["In", 0.7814, 0.2761, 0.3599], ["Ga", 0.5162, 0.5286, 0.3595], ["In", 0.7365, 0.7404, 0.3564], ["As", 0.1194, 0.3765, 0.3208], ["As", 0.3851, 0.1353, 0.3194], ["As", 0.1059, 0.8721, 0.3231], ["As", 0.3852, 0.6331, 0.323], ["As", 0.615, 0.3759, 0.3249], ["As", 0.8886, 0.1323, 0.3222], ["As", 0.6143, 0.8772, 0.3209], ["As", 0.8802, 0.6296, 0.3195], ["Ga", 0.0015, 0.2524, 0.2851], ["In", 0.247, 0.9973, 0.2869], ["Ga", 0.9987, 0.7503, 0.285], ["In", 0.2553, 0.504, 0.2861], ["Ga", 0.5056, 0.2558, 0.2854], ["In", 0.7536, 0.0036, 0.2863], ["Ga", 0.5001, 0.7515, 0.2853], ["In", 0.7462, 0.4978, 0.286], ["As", 0.1151, 0.125, 0.2498], ["As", 0.385, 0.375, 0.2498], ["As", 0.1151, 0.625, 0.2498], ["As", 0.385, 0.875, 0.2498], ["As", 0.6151, 0.125, 0.2498], ["As", 0.885, 0.375, 0.2498], ["As", 0.6151, 0.625, 0.2498], ["As", 0.885, 0.875, 0.2498], ["Ga", 0.0, 0.0, 0.2141], ["In", 0.25, 0.25, 0.2141], ["Ga", 0.0, 0.5, 0.2141], ["In", 0.25, 0.75, 0.2141], ["Ga", 0.5, 0.0, 0.2141], ["In", 0.75, 0.25, 0.2141], ["Ga", 0.5, 0.5, 0.2141], ["In", 0.75, 0.75, 0.2141], ["As", 0.1151, 0.375, 0.1784], ["As", 0.385, 0.125, 0.1784], ["As", 0.1151, 0.875, 0.1784], ["As", 0.385, 0.625, 0.1784], ["As", 0.6151, 0.375, 0.1784], ["As", 0.885, 0.125, 0.1784], ["As", 0.6151, 0.875, 0.1784], ["As", 0.885, 0.625, 0.1784], ["Ga", 0.0, 0.25, 0.1427], ["In", 0.25, 0.0, 0.1427], ["Ga", 0.0, 0.75, 0.1427], ["In", 0.25, 0.5, 0.1427], ["Ga", 0.5, 0.25, 0.1427], ["In", 0.75, 0.0, 0.1427], ["Ga", 0.5, 0.75, 0.1427], ["In", 0.75, 0.5, 0.1427], ["As", 0.1151, 0.125, 0.107], ["As", 0.385, 0.375, 0.107], ["As", 0.1151, 0.625, 0.107], ["As", 0.385, 0.875, 0.107], ["As", 0.6151, 0.125, 0.107], ["As", 0.885, 0.375, 0.107], ["As", 0.6151, 0.625, 0.107], ["As", 0.885, 0.875, 0.107], ["Ga", 0.9983, 0.0025, 0.0713], ["In", 0.2464, 0.2525, 0.0702], ["Ga", 0.0014, 0.5007, 0.0709], ["In", 0.2527, 0.7467, 0.0701], ["Ga", 0.5031, 0.996, 0.0717], ["In", 0.7481, 0.2476, 0.0706], ["Ga", 0.4982, 0.4986, 0.0713], ["In", 0.7534, 0.7499, 0.0703], ["As", 0.1043, 0.3726, 0.0334], ["As", 0.3887, 0.1227, 0.0367], ["As", 0.1052, 0.8694, 0.0348], ["As", 0.3859, 0.6173, 0.0339], ["As", 0.6047, 0.3681, 0.0358], ["As", 0.8845, 0.1251, 0.0346], ["As", 0.618, 0.876, 0.0342], ["As", 0.8991, 0.6321, 0.035], ["Ga", 0.9658, 0.2717, 0.9962], ["In", 0.2487, 0.9953, 0.0053], ["Ga", 0.9853, 0.7649, 0.9927], ["In", 0.2491, 0.4821, 0.998], ["Ga", 0.474, 0.2585, 0.9975], ["In", 0.7723, 0.981, 0.9983], ["Ga", 0.5374, 0.7176, 0.0014], ["In", 0.7561, 0.4969, 0.0082], ["Ba", 0.1368, 0.2908, 0.7625], ["O", 0.0375, 0.5843, 0.3866], ["Ba", 0.8321, 0.7734, 0.8442], ["O", 0.6421, 0.6106, 0.9848], ["Ba", 0.2891, 0.5182, 0.5412], ["Ba", 0.5189, 0.9846, 0.9459], ["Ba", 0.9846, 0.042, 0.7082], ["O", 0.7488, 0.0453, 0.4729], ["O", 0.6529, 0.6503, 0.8319], ["Ba", 0.5881, 0.9488, 0.5055], ["O", 0.7323, 0.2382, 0.4066], ["O", 0.0232, 0.7198, 0.817], ["O", 0.0943, 0.3971, 0.4517], ["O", 0.4946, 0.0339, 0.5582], ["O", 0.9536, 0.9921, 0.397], ["Ba", 0.7164, 0.4875, 0.8724], ["O", 0.3845, 0.4382, 0.8003], ["Ba", 0.5561, 0.849, 0.7814], ["Ba", 0.2289, 0.073, 0.5278], ["Ba", 0.0699, 0.5799, 0.9033], ["O", 0.3407, 0.8195, 0.8121], ["O", 0.4306, 0.8728, 0.4616], ["O", 0.5996, 0.5351, 0.648], ["O", 0.7648, 0.4744, 0.4662], ["O", 0.9245, 0.9834, 0.8702], ["O", 0.5391, 0.6627, 0.7484], ["O", 0.8553, 0.3756, 0.9839], ["Ba", 0.8093, 0.5398, 0.4122], ["Ba", 0.287, 0.2883, 0.8426], ["Ba", 0.713, 0.0461, 0.8673], ["O", 0.1141, 0.434, 0.8492], ["O", 0.5741, 0.5821, 0.9044], ["Ba", 0.1094, 0.3484, 0.5827], ["O", 0.3337, 0.5558, 0.4773], ["Ba", 0.9568, 0.4897, 0.8052], ["O", 0.8736, 0.7119, 0.6041], ["O", 0.271, 0.9949, 0.9572], ["O", 0.1775, 0.1833, 0.887], ["Ba", 0.221, 0.2111, 0.9426], ["Ba", 0.4989, 0.7941, 0.41], ["Ba", 0.1163, 0.9604, 0.6051], ["O", 0.0732, 0.9336, 0.5425], ["O", 0.6355, 0.8907, 0.625], ["O", 0.2176, 0.1419, 0.5934], ["O", 0.306, 0.4355, 0.6011], ["Ba", 0.9824, 0.5239, 0.4868], ["O", 0.5357, 0.2084, 0.9603], ["O", 0.4758, 0.0119, 0.742], ["O", 0.4482, 0.4846, 0.3969], ["O", 0.3545, 0.3458, 0.9841], ["Ba", 0.2188, 0.3237, 0.6677], ["O", 0.1288, 0.5345, 0.7638], ["Ba", 0.2398, 0.5934, 0.818], ["Ba", 0.2996, 0.0245, 0.4219], ["Ba", 0.9892, 0.7329, 0.5532], ["O", 0.1796, 0.1082, 0.4668], ["O", 0.2697, 0.1603, 0.7939], ["O", 0.8032, 0.3973, 0.6832], ["O", 0.0552, 0.9408, 0.7588], ["Ba", 0.4225, 0.9445, 0.6112], ["Ba", 0.6835, 0.7536, 0.5815], ["O", 0.8633, 0.8474, 0.9794], ["Ba", 0.5865, 0.0172, 0.6895], ["Ba", 0.5313, 0.5209, 0.456], ["O", 0.8556, 0.6282, 0.8927], ["Ba", 0.7138, 0.2647, 0.4693], ["Ba", 0.7179, 0.7348, 0.9325], ["Ba", 0.2497, 0.751, 0.4727], ["O", 0.0817, 0.5378, 0.5439], ["Ba", 0.9871, 0.2442, 0.8638], ["O", 0.308, 0.3215, 0.7215], ["O", 0.2782, 0.2661, 0.4042], ["O", 0.7319, 0.9483, 0.8119], ["Ba", 0.2234, 0.5051, 0.411], ["Ba", 0.9696, 0.9828, 0.932], ["O", 0.2743, 0.3055, 0.5341], ["Ba", 0.0044, 0.783, 0.4109], ["Ba", 0.4743, 0.5083, 0.9499], ["O", 0.2491, 0.5402, 0.6767], ["O", 0.5313, 0.0363, 0.3931], ["O", 0.2492, 0.5423, 0.9518], ["Ba", 0.9168, 0.9261, 0.496], ["O", 0.481, 0.7707, 0.9636], ["O", 0.9697, 0.9991, 0.6467], ["O", 0.5984, 0.8874, 0.8955], ["Ba", 0.5976, 0.3271, 0.6667], ["Ba", 0.2782, 0.9682, 0.7688], ["O", 0.6293, 0.6168, 0.3769], ["O", 0.1413, 0.1011, 0.3741], ["Ba", 0.1025, 0.6379, 0.6409], ["Ba", 0.0431, 0.2116, 0.4254], ["Ba", 0.3385, 0.5301, 0.7339], ["O", 0.0089, 0.1909, 0.9607], ["O", 0.7399, 0.2846, 0.6148], ["Ba", 0.6714, 0.0932, 0.5983], ["O", 0.7652, 0.8401, 0.5329], ["Ba", 0.4485, 0.2351, 0.758], ["Ba", 0.3952, 0.5955, 0.6346], ["O", 0.7788, 0.2626, 0.885], ["O", 0.2278, 0.7219, 0.8837], ["Ba", 0.7468, 0.2432, 0.9439], ["O", 0.7727, 0.109, 0.6997], ["Ba", 0.5853, 0.5149, 0.7877], ["O", 0.0218, 0.7378, 0.4719], ["O", 0.513, 0.3165, 0.4578], ["Ba", 0.8055, 0.4907, 0.6259], ["O", 0.5979, 0.3771, 0.7336], ["O", 0.2455, 0.746, 0.4091], ["O", 0.0567, 0.7471, 0.9547], ["Ba", 0.012, 0.7277, 0.7544], ["Ba", 0.2665, 0.7632, 0.9435], ["Ba", 0.9931, 0.4826, 0.706], ["O", 0.9012, 0.3918, 0.3741], ["Ba", 0.4002, 0.2442, 0.5848], ["Ba", 0.8413, 0.8355, 0.6546], ["O", 0.3707, 0.8984, 0.3689], ["Ba", 0.69, 0.5739, 0.7101], ["Ba", 0.9233, 0.0341, 0.8017], ["O", 0.2642, 0.7821, 0.6142], ["Ba", 0.16, 0.8652, 0.8468], ["Ba", 0.7932, 0.29, 0.7402], ["Ba", 0.4877, 0.7366, 0.8658], ["O", 0.9411, 0.252, 0.7973], ["Ba", 0.288, 0.3124, 0.4733], ["Ba", 0.5038, 0.265, 0.3983], ["O", 0.8469, 0.5138, 0.753], ["O", 0.7459, 0.0276, 0.9506], ["O", 0.9551, 0.6921, 0.6872], ["O", 0.0413, 0.2485, 0.7062], ["O", 0.5087, 0.1332, 0.6383], ["O", 0.7771, 0.7819, 0.4032], ["Ba", 0.9017, 0.2266, 0.6533], ["O", 0.027, 0.4204, 0.6362], ["Ba", 0.7437, 0.0096, 0.4117]]}, "definitions": "The barrier for holes is the channel's valence edge less the insulator's, and that for electrons is the insulator's conduction edge less the channel's. By our own rule, the glass's valence edge passes over one filled level for every 20 anions, which in oxides usually puts it 0.2 to 0.7 eV under the highest, and with nitrogen can put it further. Its conduction edge passes over up to as many empty levels that are spread over fewer than ten atoms.", "run_times": ["r²SCAN and HSE06 on the channel's crystal in our DFT code (8 atoms): 279 s on 16 vCPUs (AMD EPYC).", "melt, quench and vibrations of the glass with PET-MAD, 6 runs (88 atoms): 935 to 1,506 s each on 4 vCPUs (AMD EPYC).", "r²SCAN relaxation of the glass in our DFT code, 6 runs (88 atoms): 201 to 2,735 s each on 16 vCPUs (AMD EPYC, Intel Xeon).", "levels of the glass in our DFT code, once with HSE06 and twice with dielectric-dependent PBE0, 6 runs (88 atoms): 299 to 526 s each on 16 vCPUs (AMD EPYC, Intel Xeon).", "melt and quench of the insulator on the channel with PET-MAD, 10 runs (222 atoms): 567 to 1,236 s each on 16 vCPUs (AMD EPYC, Intel Xeon).", "r²SCAN relaxation of the stack in our DFT code, 10 runs (222 atoms): 486 to 791 s each on 16 vCPUs (AMD EPYC, Intel Xeon)."]}